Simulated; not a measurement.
{"formula": "Ag2TeO4", "space_group": "C2/m", "property": "lattice thermal conductivity", "of": {"temperature_K": 300}, "method": {"name": "the phonons' Boltzmann equation with three-phonon, four-phonon and isotope scattering but none by electrons, and wave-like tunnelling between branches, on forces from r²SCAN", "program": "The DFT code, phono3py 4.13 and FourPhonon 1.3, with our own scripts for the force constants", "known_error": "In our test of r²SCAN near 300 K on 44 crystals that are bonded in three dimensions, it lay typically 13% above single crystals' measured values and 50% above polycrystals', and one in ten was off by a factor of 2. None of those was a metal or a magnet, or held hydrogen."}, "notes": ["The crystal is taken as perfectly ordered, and any mixing of its elements on one kind of site, as in a solid solution, would usually lower the conductivity, and greatly if their masses differ widely.", "The conductivity is a mean over directions, for the perfect lattice as it is at 0 K, whether or not that survives to this temperature.", "The force constants were fitted to the forces in 206 randomly displaced supercells, without the long-range forces of Born charges, which need a gap.", "In r²SCAN the crystal has no gap, or one of under 0.1 eV. Heat that electrons carry, which is most of a good metal's, is left out, and so is their scattering of phonons. In our test, InAs, InSb and black phosphorus, whose calculated gaps are under 0.1 eV, came within 13% of their measured conductivities. Cu, TiC and θ-TaN came within 15% of the lattice's part in published calculations that have that scattering, but W was 4 times as high. Al was about 2 to 3.5 times as high as published even without it. TiN, HfN, TaC and NbC, which were checked for their high values, were 4 to 9 times as high as published lattice parts.", "The strongest bonds set the cubic forces' share, which says little of a loosely held atom.", "The carriers' medians are weighted by the heat that each mode carries, and that of the free path needn't be the product of the other two. These medians follow whichever modes still carry the heat, so more scattering can raise them.", "The carriers' speed along a direction is only its part that way, and the figures that name no direction are of the mean.", "Branches are counted from the lowest at each wavevector.", "The phonons' mesh has 1,530 wavevectors, and a listed mode's share of the heat is that of all its equivalent wavevectors together. The modes nearest Γ also stand for the longer waves that the mesh misses, so their shares, and those of the lowest frequencies, depend on the mesh.", "Tunnelling between branches is in the conductivity, and is left out of the shares of the heat and of the medians.", "The heat capacity and the diffusivity too are the vibrations' alone.", "The supercells' electrons are smeared by 0.2 eV, which weakens any anomaly that comes from the Fermi surface.", "Wavevectors q are in the reciprocal axes of the conventional cell.", "The values leave out spin–orbit coupling.", "The remaining notes are on the crystal's structure and ground state.", "r²SCAN puts Cu's and Ag's filled d levels too high, so such a compound's gap is typically 0.8 to 1.5 eV too narrow, and can close."], "structure": {"cell": {"a": 12.601, "b": 3.087, "c": 5.212, "beta": 111.35}, "sites": [["Ag", "4i", 0.301, 0, 0.334], ["Te", "2a", 0, 0, 0], ["O", "4i", 0.1417, 0, 0.9636], ["O", "4i", 0.4508, 0, 0.7323]], "relaxed_in": "r²SCAN", "starting_structure": "a calculated one from the Alexandria database"}, "values": {"conductivity_W_per_m_K": 4.6, "conductivity_by_axis_W_per_m_K": {"a": 3.2, "b": 7.3, "c": 2.4}, "principal_conductivities_W_per_m_K": [1.9, 4.8, 7.3], "isotopically_pure_conductivity_W_per_m_K": 4.7, "conductivity_in_100_nm_grains_W_per_m_K": 4.0, "conductivity_by_axis_within_one_100_nm_grain_W_per_m_K": {"a": 2.6, "b": 6.8, "c": 1.8}, "frequency_below_which_heat_is_carried_in_100_nm_grains_cm-1": {"50%": 105, "90%": 305}, "percent_of_heat_by_the_lowest_three_branches_in_100_nm_grains": 33, "lattice_thermal_diffusivity_mm2_per_s": 1.9, "isochoric_heat_capacity_MJ_per_m3_K": 2.5, "heat_carriers": {"median_free_path_nm": 7.1, "median_speed_km_per_s": 2.7, "median_lifetime_ps": 2.5, "percent_of_heat_capacity_that_carries_half_the_heat": 5.4}, "heat_carriers_along_the_best_direction": {"median_speed_km_per_s": 3.0, "median_lifetime_ps": 1.4, "percent_of_heat_capacity_that_carries_half_the_heat": 4.4}, "heat_carriers_along_the_worst_direction": {"median_speed_km_per_s": 1.4, "median_lifetime_ps": 5.8, "percent_of_heat_capacity_that_carries_half_the_heat": 0.66}, "frequency_below_which_heat_is_carried_cm-1": {"50%": 90, "90%": 297}, "percent_of_heat_by_frequency_cm-1": {"0 to 50": 29, "50 to 100": 25, "100 to 150": 12, "150 to 200": 10, "200 to 250": 8, "250 to 300": 6, "300 to 350": 4, "350 to 400": 2, "over 400": 4}, "percent_of_heat_by_branch": {"1": 15, "2": 11, "3": 14, "4": 7, "5": 6, "6": 6, "7 to 21": 40}, "modes_that_carry_the_most_heat": [{"branch": 3, "at": "q = (1/5, 0, 0)", "equivalent_wavevectors": 2, "frequency_cm-1": 31, "speed_km_per_s": 5.6, "lifetime_ps": 47, "percent_of_heat": 3.0}, {"branch": 1, "at": "q = (1/5, 0, −1/9)", "equivalent_wavevectors": 2, "frequency_cm-1": 15, "speed_km_per_s": 2.2, "lifetime_ps": 140, "percent_of_heat": 1.9}, {"branch": 3, "at": "q = (0, 0, 1/9)", "equivalent_wavevectors": 2, "frequency_cm-1": 38, "speed_km_per_s": 5.3, "lifetime_ps": 21, "percent_of_heat": 1.6}, {"branch": 1, "at": "q = (1/5, 1/17, −1/9)", "equivalent_wavevectors": 4, "frequency_cm-1": 16, "speed_km_per_s": 2.3, "lifetime_ps": 53, "percent_of_heat": 1.2}, {"branch": 3, "at": "q = (0, 1/17, 1/9)", "equivalent_wavevectors": 4, "frequency_cm-1": 41, "speed_km_per_s": 4.1, "lifetime_ps": 12, "percent_of_heat": 0.9}, {"branch": 2, "at": "q = (1/5, 1/17, 0)", "equivalent_wavevectors": 4, "frequency_cm-1": 26, "speed_km_per_s": 2.9, "lifetime_ps": 22, "percent_of_heat": 0.8}, {"branch": 3, "at": "q = (1/5, 1/17, 0)", "equivalent_wavevectors": 4, "frequency_cm-1": 37, "speed_km_per_s": 3.7, "lifetime_ps": 13, "percent_of_heat": 0.7}, {"branch": 3, "at": "q = (0, 1/17, 0)", "equivalent_wavevectors": 2, "frequency_cm-1": 31, "speed_km_per_s": 3.6, "lifetime_ps": 19, "percent_of_heat": 0.6}], "heat_capacity_weighted_anharmonic_linewidth_percent_of_frequency": 2.9, "cubic_forces_at_classical_thermal_displacements_percent_of_harmonic": 17, "four_phonon_percent_of_heat_carrying_phonons_scattering": 15, "tunnelling_percent_of_conductivity": 5}, "ground_state": {"method": "r²SCAN", "program": "dft", "energy_above_hull_meV_per_atom": 44, "magnetic_order": "none"}, "notes_on_the_results": {"notes": ["The direction of the lowest principal value lies 25° from c.", "The conductivity would be 20% higher without four-phonon scattering, and 4% lower in the relaxation-time approximation.", "Our own correction for the longest sound waves, which phono3py's mesh samples poorly, gives 6% of the conductivity.", "The grains' walls are taken to scatter every phonon. The conductivity in grains includes 0.23 W/(m K) of tunnelling, which was calculated again with the walls' scattering added to the modes' widths. The values by axis within one grain include tunnelling.", "Tunnelling isn't calculated again for the mean values without four-phonon scattering and with one isotope of each element, but is held at 0.22 W/(m K).", "By the fitted force constants, the lowest optical mode at Γ is 60 cm⁻¹, moving the atoms mostly along b, with 47% of its kinetic energy on Ag, 41% on Te and 12% on O; and the lowest mode of the waves that double the cell, at q = (1, 0, 1/2), is 37 cm⁻¹, with 68% of its kinetic energy on Ag and 22% on Te. Under 40 cm⁻¹ the fit can be off by tens of cm⁻¹, and can hide a weak instability. A mode can be low because its atoms are heavy, so these shares needn't show which atom is held most loosely.", "A separate calculation of its harmonic spectrum, by frozen waves, found no imaginary mode at its own wavevectors.", "The remaining notes are on the crystal's structure and ground state.", "The crystal lies 44 meV per atom above another structure of this formula, one from the Materials Project in space group C2/c."]}, "run_times": {"this_property": ["Drawing of randomly displaced supercells: 2 s on 4 vCPUs (AMD EPYC).", "r²SCAN single point, 194 runs: from 6 s (21 atoms, 60 k-points) to 78 s (35 atoms, 100 k-points) on 16 vCPUs, summing to 55 min.", "r²SCAN single point, 16 runs (21 atoms, 48 k-points): 20 to 48 s each on 4 vCPUs (Intel Xeon), summing to 9.1 min.", "phono3py and FourPhonon, phonon Boltzmann transport with three-phonon scattering and randomly sampled four-phonon processes, after a fit of force constants to given forces (7 atoms, 1,530 three-phonon q-points): 5.5 min on 16 vCPUs (AMD EPYC).", "Together these used 17 vCPU-hours."]}}